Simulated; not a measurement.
{"formula": "LiO2", "space_group": "Immm", "property": "Bader charges", "method": {"name": "r²SCAN, with Bader's analysis of the density", "program": "our DFT code", "known_error": "In our tests on over 100 crystals, our DFT code's and VASP's mean charges of an element differed by 0.01 e in the median, and by about 0.3 e at most, in perchlorates, where our DFT code's match a calculation with all the electrons."}, "notes": ["A Bader charge is not an oxidation state: in a salt it's usually smaller, and in an alloy it also counts how the atoms share the space.", "Our own script averages the atoms' charges, and gives any maximum of the density on a bond between two like atoms of a non-metal or metalloid to those atoms.", "Electrons between the atoms, as in an electride, count as an atom's unless the density has a maximum there."], "caution": "The crystal's structure or ground state is in some doubt; see the notes after the results.", "values": {"mean_charges_e": {"Li": 0.91, "O": -0.46}, "mean_basin_volumes_Å3": {"Li": 3.0, "O": 12.0}}, "structure": {"cell": {"a": 3.803, "b": 4.904, "c": 5.811}, "sites": [["Li", "4i", 0, 0, 0.2339], ["O", "8n", 0.3253, 0.2318, 0]], "relaxed_in": "r²SCAN", "starting_structure": "a calculated one from the Alexandria database"}, "ground_state": {"method": "r²SCAN", "program": "our DFT code", "energy_above_hull_meV_per_atom": 121, "magnetic_order": "none"}, "notes_on_the_results": {"notes": ["The remaining notes are on the crystal's structure and ground state.", "Another structure of this formula, one from the Materials Project in space group Pnnm, lies 80 meV per atom below the crystal."]}, "run_times": {"this_property": ["Our DFT code, r²SCAN single point with Bader charges (6 atoms, 1,728 k-points): 11 s on 4 vCPUs (AMD EPYC)."]}}